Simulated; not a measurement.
{"material": "amorphous Si₆₄Al₂₉B₇ oxynitride with 59% N", "family": "silicate glasses and oxynitrides", "design": {"base": "Si", "second": "B", "second_percent": 7, "third": "Al", "third_percent": 29, "fourth": null, "fourth_percent": 0, "nitrogen": 59}, "nominal_atomic_percent": {"Al": 12.06, "B": 2.91, "N": 34.47, "O": 23.96, "Si": 26.61}, "method": "One cell of this glass, which learned potentials quenched from the melt and DFT then relaxed. One cell's values scatter about the glass's. Springs kept the hot anions from pairing. So fast a quench leaves more disorder than a real glass has, and the composition may really crystallise or unmix. VASP then calculated the cells in r²SCAN+rVV10 at one k-point, without spin. A cell counts as relaxed if no force is over 0.15 eV/Å. A learned potential proposes how the ions follow a strain or a field, and directions in which it slides are pinned. That can leave one cell's modulus a fifth too high. The moduli are Voigt's averages, an upper bound. Neighbours are counted within 1.32 times the cation's usual distance to its three nearest anions, and their means are over the cations. The mean bond length averages each kind of bond's median. The formation energy is from the elements' crystals and molecules, whose runs had their own cutoff and k-meshes, with no correction. The electrons' responses are plain r²SCAN's. The spectrum is of independent electrons on a finer mesh, with the empty bands raised by HSE06's shift. Tauc's line is fitted where α is 30,000 to 200,000 per cm, and no gap is given where it ends well below the cells' lowest transitions. The index is at 633 nm, from ε∞ in a finite field, with that spectrum's dispersion.", "check_against_measurements": {"summary": "Against measurements on dense films and bulk glasses of oxides and oxynitrides, this method's mean error, and its root-mean-square error in a change, were: density 1% low and 5% (45 cases); Young's modulus 18% low and 21% (29 cases); index 1% high and 3% (34 cases); dielectric constant κ 3% low and 37% (76 cases); Tauc gap 13% low and 23% (31 cases, and 1 with no value). Over amorphous materials of all sorts, they were 1% high and 2% for 50 bond lengths, and 1% high and 13% for 53 coordination numbers. No formation energy or thermal conductivity was compared.", "properties": {"density": {"bar": "met", "least_change_taken_as_resolved": "12%"}, "Young's modulus": {"bar": "missed, with an error in a change of 21% (23% among films), against a bar of 11% and 64% for predicting no change", "least_change_taken_as_resolved": "26%"}, "refractive index": {"bar": "missed, with an error in a change of 4.1% among films, against a bar of 3.5% and 19% for predicting no change", "least_change_taken_as_resolved": "7%"}, "dielectric constant κ": {"bar": "missed, with an error in a change of 37% (45% among films), against a bar of 15% and 90% for predicting no change", "least_change_taken_as_resolved": "57%"}, "Tauc gap": {"bar": "missed, with an error in a change of 23%, against a bar of 9% and 39% for predicting no change", "least_change_taken_as_resolved": "26%"}, "mean bond length": {"bar": "missed, with an error in a change of 2.7% among films, against a bar of 2% and 22% for predicting no change", "least_change_taken_as_resolved": "4%"}, "mean coordination number": {"bar": "missed, with an error in a change of 13% (15% among films), against a bar of 10% and 69% for predicting no change", "least_change_taken_as_resolved": "17%"}}}, "atoms_in_the_cell": {"Al": 12, "B": 2, "N": 34, "O": 24, "Si": 27}, "density_g_per_cm3": 2.96, "youngs_modulus_gpa": 179.005, "mean_coordination": 4.024, "mean_bond_length_angstrom": 1.743, "formation_energy_ev_per_atom": -1.834, "bulk_modulus_gpa": 130.214, "shear_modulus_gpa": 70.426, "failures": [], "structure_from_the_learned_potential": {"cubic_cell_side_angstrom": 10.333, "positions_angstrom": {"Al": [[5.549, 6.868, 4.521], [1.418, 4.657, 8.885], [6.343, 6.256, 6.966], [2.427, 8.779, 9.604], [0.709, 2.429, 1.238], [2.607, 4.846, 2.786], [9.624, 4.679, 2.092], [3.662, 4.448, 5.591], [2.918, 8.382, 2.068], [1.657, 10.309, 7.348], [7.285, 7.26, 9.97], [8.717, 6.531, 4.507]], "B": [[0.92, 3.565, 4.039], [9.672, 0.566, 9.901]], "N": [[4.778, 3.401, 6.667], [8.037, 9.849, 4.753], [2.765, 9.207, 6.291], [1.805, 4.237, 4.997], [1.729, 6.747, 5.635], [6.46, 3.796, 2.302], [1.425, 1.041, 5.881], [2.287, 0.265, 9.034], [3.942, 9.873, 1.602], [1.305, 8.401, 0.823], [10.001, 7.842, 4.25], [4.205, 2.466, 9.206], [7.447, 1.012, 2.323], [5.919, 7.494, 8.478], [8.997, 3.165, 1.173], [2.067, 6.667, 2.666], [9.105, 1.529, 8.99], [0.257, 5.222, 7.565], [7.207, 7.238, 5.463], [6.667, 8.73, 0.663], [6.647, 1.678, 7.68], [3.992, 7.858, 0.153], [0.545, 8.723, 7.544], [5.702, 9.343, 6.445], [0.062, 0.778, 0.796], [6.874, 2.376, 10.263], [5.388, 10.225, 9.305], [6.353, 1.812, 4.813], [8.743, 7.029, 8.782], [0.989, 3.845, 2.575], [8.979, 9.084, 2.148], [7.937, 9.46, 7.567], [2.85, 7.422, 8.295], [9.432, 9.472, 9.767]], "O": [[1.402, 2.98, 9.659], [2.534, 1.792, 0.991], [2.034, 8.989, 3.718], [10.175, 2.818, 4.438], [8.884, 4.305, 9.21], [7.107, 5.877, 0.641], [4.359, 8.082, 4.423], [2.25, 1.107, 3.279], [5.792, 6.314, 2.933], [9.976, 6.187, 1.326], [10.242, 0.337, 3.984], [8.283, 5.517, 3.048], [3.987, 0.307, 4.747], [1.747, 5.699, 10.281], [4.081, 4.237, 3.867], [7.624, 5.134, 7.213], [6.262, 9.49, 3.165], [3.758, 4.361, 1.519], [9.717, 5.311, 5.13], [9.093, 1.425, 6.343], [4.666, 1.991, 2.431], [2.733, 4.37, 7.729], [4.923, 5.88, 5.894], [4.77, 5.298, 8.862]], "Si": [[10.197, 9.414, 0.967], [6.872, 0.568, 3.895], [2.333, 0.181, 4.672], [7.354, 9.616, 1.897], [0.769, 5.3, 5.936], [3.418, 1.028, 2.16], [8.965, 5.469, 8.077], [6.871, 5.448, 2.152], [9.4, 8.529, 8.366], [2.632, 1.793, 9.657], [4.274, 9.242, 5.535], [5.741, 1.61, 9.212], [9.359, 9.33, 3.802], [5.914, 2.282, 6.265], [1.931, 7.835, 6.936], [4.793, 3.603, 2.498], [1.132, 6.661, 1.08], [6.102, 9.21, 8.106], [4.289, 6.905, 9.039], [10.263, 1.418, 5.225], [5.033, 9.206, 0.436], [4.196, 3.878, 8.21], [7.293, 8.908, 5.897], [7.37, 2.517, 1.604], [1.328, 7.503, 4.126], [8.476, 2.916, 9.843], [8.231, 0.969, 7.615]]}}, "structure_relaxed_by_dft": {"cubic_cell_side_angstrom": 10.329, "positions_angstrom": {"Al": [[5.547, 6.869, 4.515], [1.392, 4.647, 8.906], [6.327, 6.238, 6.971], [2.433, 8.781, 9.608], [0.724, 2.423, 1.237], [2.628, 4.854, 2.717], [9.633, 4.673, 2.108], [3.665, 4.444, 5.551], [2.924, 8.375, 2.074], [1.648, 10.31, 7.336], [7.274, 7.262, 9.965], [8.714, 6.511, 4.521]], "B": [[0.942, 3.565, 4.045], [9.669, 0.565, 9.899]], "N": [[4.752, 3.393, 6.655], [8.033, 9.848, 4.754], [2.753, 9.2, 6.281], [1.815, 4.207, 5.032], [1.738, 6.735, 5.633], [6.465, 3.798, 2.305], [1.428, 1.054, 5.882], [2.292, 0.259, 9.018], [3.941, 9.862, 1.611], [1.31, 8.406, 0.827], [9.993, 7.832, 4.269], [4.199, 2.461, 9.196], [7.449, 1.01, 2.319], [5.91, 7.496, 8.472], [8.999, 3.165, 1.182], [2.068, 6.669, 2.663], [9.102, 1.523, 8.983], [0.253, 5.231, 7.572], [7.204, 7.233, 5.473], [6.668, 8.724, 0.669], [6.641, 1.689, 7.674], [3.995, 7.852, 0.161], [0.529, 8.724, 7.517], [5.694, 9.348, 6.44], [0.061, 0.778, 0.801], [6.877, 2.377, 10.26], [5.39, 10.224, 9.307], [6.347, 1.829, 4.8], [8.734, 7.03, 8.782], [1.018, 3.849, 2.575], [8.98, 9.07, 2.157], [7.922, 9.465, 7.565], [2.846, 7.428, 8.297], [9.427, 9.46, 9.77]], "O": [[1.386, 2.976, 9.687], [2.543, 1.778, 0.984], [2.018, 8.985, 3.712], [10.175, 2.817, 4.419], [8.895, 4.306, 9.219], [7.105, 5.873, 0.633], [4.349, 8.074, 4.418], [2.241, 1.11, 3.274], [5.798, 6.32, 2.928], [9.969, 6.188, 1.34], [10.246, 0.326, 3.998], [8.283, 5.509, 3.054], [3.976, 0.312, 4.738], [1.738, 5.704, 10.285], [4.06, 4.238, 3.822], [7.614, 5.121, 7.22], [6.254, 9.494, 3.172], [3.79, 4.371, 1.465], [9.74, 5.301, 5.117], [9.078, 1.427, 6.33], [4.666, 1.993, 2.415], [2.704, 4.351, 7.766], [4.92, 5.865, 5.875], [4.775, 5.302, 8.83]], "Si": [[10.188, 9.412, 0.973], [6.878, 0.58, 3.895], [2.314, 0.178, 4.669], [7.357, 9.607, 1.904], [0.786, 5.279, 5.95], [3.42, 1.024, 2.165], [8.959, 5.467, 8.082], [6.876, 5.448, 2.148], [9.393, 8.529, 8.365], [2.628, 1.787, 9.648], [4.263, 9.241, 5.527], [5.74, 1.615, 9.21], [9.356, 9.318, 3.811], [5.912, 2.293, 6.256], [1.924, 7.828, 6.935], [4.802, 3.603, 2.467], [1.124, 6.673, 1.083], [6.094, 9.212, 8.102], [4.284, 6.904, 9.039], [10.262, 1.427, 5.224], [5.036, 9.204, 0.445], [4.178, 3.874, 8.203], [7.288, 8.907, 5.894], [7.375, 2.518, 1.606], [1.325, 7.49, 4.13], [8.484, 2.911, 9.841], [8.223, 0.974, 7.608]]}}, "run_times": ["melt and quench on the learned potential PET-MAD-S 1.6 (with VASP's single points, to correct its pressure), 6 runs (96 to 101 atoms): 6,507 to 10,074 s each on 4 vCPUs (AMD EPYC).", "r²SCAN+rVV10 relaxation in VASP, 6 runs (96 to 101 atoms): 271 to 456 s each on 16 vCPUs (AMD EPYC, Intel Xeon).", "r²SCAN response to a field in VASP, 4 runs (96 to 101 atoms): 451 to 1,270 s each on 16 vCPUs (AMD EPYC, Intel Xeon).", "r²SCAN+rVV10 force constants in VASP, 4 runs (96 to 101 atoms): 659 to 1,013 s each on 16 vCPUs (AMD EPYC).", "r²SCAN+rVV10 elastic constants in VASP, 6 runs (96 to 101 atoms): 576 to 1,180 s each on 16 vCPUs (AMD EPYC, Intel Xeon).", "HSE06 levels in VASP, 4 runs (96 to 101 atoms): 107 to 253 s each on 16 vCPUs (AMD EPYC, Intel Xeon).", "r²SCAN optical spectrum in VASP, 4 runs (96 to 101 atoms): 440 to 899 s each on 16 vCPUs (AMD EPYC, Intel Xeon)."]}